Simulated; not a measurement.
{"material": "amorphous SiO₂/largely crystalline HfO₂ with an oxide layer of 75% B and 25% Sm", "family": "dipole layers between amorphous silica and largely crystalline hafnia", "design": {"dopant": "Sm", "codopant": "B", "share": 75}, "added_cations_1e14_per_cm2": {"B": 5.44, "Sm": 1.81}, "method": "Learned potentials made this structure. NEP89 quenched the two films, and PET-MAD relaxed them, and then, with every mass set to 25 u, melted the middle of the stack at 5000 K, held it at 3200 K for 4.5 ps, cooled it to 1400 K in 9 ps and then to 100 K, and relaxed it. r²SCAN in our DFT code at 500 eV (PAW, Γ point, dipole correction) then relaxed it for up to 12 steps, towards 0.12 eV/Å. Atoms tagged 0 stayed where the potentials put them, and those tagged 2 moved as one body. The undoped stacks' and crystalline oxides' values were calculated beforehand in our DFT code, with the same PAW files. A threshold shift is the vacuum step of a blank, which is the same stack with a layer of HfO₂, less this stack's. The learned potential is poor for open 4f shells, so it melted Y in place of Sm, and only the DFT relaxation tells the two apart. There Sm is trivalent, with its 4f electrons held in the core, so their levels are left out of the gap.", "check_against_measurements": "This method missed its check: for six elements, differences between mean shifts were 0.32 V off, where 0.25 was allowed and predicting no change gives 0.44. That supports a large change's direction, and not its size. The other quantities are unchecked. No measured shift was compared for B. No measured shift was compared for Sm.", "limits": "There is no silicon channel, gate metal or fixed charge, and the layer was put at the interface by hand. The potentials have no explicit long-range electrostatics. PET-MAD's energies favour large dipoles more than r²SCAN's do, so it probably exaggerates differences between layers. The slab's free faces can set its gap. The melt's height is fixed by an assumed volume for each oxide, which the added thickness mostly repeats.", "note": "This is one small glass. Its step scatters from glass to glass by 0.6 to 1.2 V, depending on the layer, so only the mean of many is a prediction. A state's shares are as our DFT code divides it among the atoms, and another division would give other shares.", "caution": "Some of these results are doubtful; see the notes after them.", "zero_of_the_shifts": "The blank only adds HfO₂ to HfO₂, which should shift nothing, yet its vacuum step lies 0.26 ± 0.05 V from that of the stack with no layer, for an unknown cause. So the zero of these shifts is unsure by about that much, and those from the blank were mostly more negative than the measured ones. This layer's mean shift is negative from the blank and positive from the stack with no layer, so the calculation doesn't show which way it moves a threshold.", "threshold_shift_of_all_cells_V": {"mean": -0.208, "standard_error": 0.078, "cells": 127, "mean_from_the_stack_with_no_layer": 0.052}, "r2SCAN": {"vacuum_step_hafnia_less_silica_eV": -1.1, "slab_gap_eV": 4.079, "highest_filled_state_shares": {"O": 0.94, "Si": 0.0, "Hf": 0.05, "B": 0.0, "Sm": 0.0}, "lowest_empty_state_shares": {"O": 0.45, "Si": 0.0, "Hf": 0.45, "B": 0.0, "Sm": 0.1}, "threshold_shift_V": -0.283, "largest_force_left_eV_per_angstrom": 2.362, "dopants": {"B": {"effective_coordination_number": 2.95, "oxygen_bond_angstrom": 1.369, "share_of_its_oxygens_on_Si": 0.14, "share_of_its_oxygens_on_Hf": 0.57}, "Sm": {"effective_coordination_number": 5.13, "oxygen_bond_angstrom": 2.354, "share_of_its_oxygens_on_Si": 0.23, "share_of_its_oxygens_on_Hf": 0.77}}, "Si_O_Si_bridges": 46, "oxygens_on_one_Si": 4, "O_O_bonds": 0}, "structure_from_the_learned_potentials": {"cell_angstrom": [10.5, 10.5, 29.0], "elements": "O O O O O O O O Si O Si O O O Si O Si O O Si O Si O O Si Si Si O O O Si O O O Si O Si O O O Si O O O O O O O O Si Si Si Si O Si O O O O Si O O Si O Si O Si O O O Si Si Hf O O Hf Hf O O O O Hf O O O O O Hf O Hf O O O O Hf O O Hf O Hf O Hf O O O O O O Hf O O O O Hf Hf Hf O Hf O O Hf O O O Hf O Hf O O O Hf Hf O O Hf O Hf O O O Hf O Hf O B O O O O B O O B Sm O B O B B Sm O O O O", "tags": "00101010110110110010100000011110010101010110100010100010111100111010101121212222121221211112112121121212221122221211212211212212212211211112121111111111111111111111", "positions_angstrom": [[5.346, 7.885, 5.597], [6.791, 5.822, 5.998], [6.763, 10.105, 10.464], [0.037, 2.566, 6.813], [6.402, 6.006, 12.356], [3.437, 4.273, 8.232], [9.0, 5.675, 12.124], [1.665, 0.792, 5.845], [3.872, 9.195, 11.357], [7.395, 1.959, 10.526], [1.586, 2.216, 6.607], [7.392, 4.887, 10.154], [2.647, 8.269, 11.884], [2.336, 8.826, 7.343], [7.736, 0.628, 9.65], [1.715, 3.403, 10.015], [7.77, 0.373, 6.446], [4.191, 5.452, 5.974], [7.538, 3.588, 12.497], [1.474, 7.513, 7.82], [5.257, 2.457, 12.144], [8.383, 5.905, 6.267], [7.542, 0.557, 8.041], [5.347, 9.317, 7.794], [9.937, 8.491, 6.057], [5.214, 8.133, 8.908], [2.143, 9.734, 5.982], [0.207, 3.665, 12.041], [7.041, 0.992, 13.099], [4.027, 8.758, 9.814], [10.194, 0.073, 11.2], [5.153, 6.782, 7.993], [8.458, 3.424, 8.132], [2.67, 2.548, 12.275], [2.932, 2.97, 9.047], [3.74, 0.249, 11.638], [5.375, 6.476, 6.396], [7.944, 8.418, 12.191], [8.534, 5.994, 7.892], [3.562, 6.072, 11.088], [9.028, 3.075, 6.634], [9.368, 0.208, 12.61], [9.946, 4.934, 9.802], [8.937, 9.77, 6.147], [0.998, 6.174, 11.641], [9.098, 7.178, 5.52], [3.725, 9.862, 5.541], [1.899, 6.135, 7.04], [9.298, 0.244, 9.868], [8.52, 4.809, 9.003], [6.703, 8.68, 11.22], [2.922, 4.879, 6.801], [5.168, 9.394, 6.165], [10.449, 7.977, 7.512], [9.342, 9.053, 12.763], [0.84, 8.941, 5.278], [6.427, 7.728, 9.936], [0.876, 1.148, 11.121], [10.462, 8.965, 11.507], [1.296, 2.685, 11.399], [6.382, 10.398, 5.732], [2.355, 1.893, 7.994], [2.224, 6.928, 10.904], [4.029, 2.222, 9.942], [6.853, 2.21, 12.062], [8.192, 1.866, 5.938], [3.946, 1.848, 11.518], [2.261, 3.598, 6.009], [1.739, 7.294, 9.402], [8.988, 4.465, 5.783], [10.312, 5.126, 11.378], [7.53, 5.055, 11.793], [3.905, 2.397, 23.297], [1.257, 0.522, 19.925], [2.616, 4.15, 23.667], [5.204, 7.655, 17.85], [1.24, 4.149, 22.197], [0.118, 9.399, 21.9], [7.898, 5.892, 21.706], [7.892, 9.394, 21.706], [5.272, 8.663, 12.111], [3.902, 9.397, 23.297], [1.769, 1.114, 17.24], [5.371, 5.898, 21.899], [5.056, 7.647, 23.718], [6.912, 3.993, 20.053], [2.644, 9.397, 21.714], [2.568, 5.672, 16.368], [0.104, 2.402, 18.381], [2.141, 2.55, 18.846], [9.725, 8.523, 14.233], [7.862, 7.646, 23.658], [8.733, 0.912, 19.201], [5.639, 2.511, 15.358], [1.239, 7.65, 22.199], [9.467, 8.96, 19.197], [2.611, 0.647, 23.668], [2.517, 9.459, 19.486], [1.538, 7.699, 20.092], [3.908, 5.897, 23.295], [1.224, 9.07, 17.876], [6.491, 4.149, 22.192], [1.663, 6.276, 18.012], [10.302, 7.65, 23.722], [5.058, 4.148, 23.719], [2.614, 7.65, 23.67], [6.57, 4.547, 15.867], [1.237, 4.076, 20.098], [9.15, 9.397, 23.29], [2.648, 5.901, 21.713], [0.12, 2.399, 21.901], [5.366, 9.399, 21.902], [3.533, 1.551, 15.794], [9.152, 2.398, 23.29], [5.301, 2.408, 19.449], [10.498, 7.31, 18.618], [5.054, 0.648, 23.721], [0.749, 8.717, 15.724], [7.861, 0.65, 23.654], [10.301, 0.648, 23.718], [8.151, 8.636, 15.974], [1.758, 7.111, 15.267], [7.864, 4.15, 23.667], [6.755, 7.756, 20.019], [6.484, 0.649, 22.189], [7.894, 2.406, 21.706], [7.617, 9.677, 19.505], [0.123, 5.9, 21.906], [10.305, 4.147, 23.72], [3.707, 1.288, 19.153], [1.237, 0.649, 22.197], [9.152, 5.896, 23.292], [9.617, 10.089, 16.481], [9.274, 5.73, 19.172], [6.486, 7.649, 22.188], [4.269, 6.682, 16.387], [2.864, 5.439, 19.598], [4.003, 3.844, 19.95], [7.14, 6.886, 15.592], [2.646, 2.395, 21.715], [7.39, 5.878, 19.581], [5.368, 2.399, 21.901], [10.406, 0.326, 18.172], [2.792, 4.098, 17.749], [6.841, 5.795, 16.334], [6.978, 8.979, 17.64], [3.969, 4.566, 13.794], [6.331, 0.688, 20.091], [1.881, 4.121, 15.019], [6.494, 0.239, 14.093], [5.172, 0.393, 14.501], [4.445, 6.538, 19.249], [4.765, 1.463, 15.234], [9.251, 2.98, 19.862], [6.727, 6.03, 17.714], [2.871, 4.139, 14.234], [2.019, 10.202, 15.352], [6.035, 3.358, 16.357], [2.445, 0.75, 16.103], [4.528, 6.486, 12.919], [5.956, 2.983, 17.66], [4.097, 9.154, 18.41], [9.794, 7.502, 16.754], [7.211, 9.758, 14.674]]}, "structure_after_r2SCAN": {"cell_angstrom": [10.5, 10.5, 29.0], "elements": "O O O O O O O O Si O Si O O O Si O Si O O Si O Si O O Si Si Si O O O Si O O O Si O Si O O O Si O O O O O O O O Si Si Si Si O Si O O O O Si O O Si O Si O Si O O O Si Si Hf O O Hf Hf O O O O Hf O O O O O Hf O Hf O O O O Hf O O Hf O Hf O Hf O O O O O O Hf O O O O Hf Hf Hf O Hf O O Hf O O O Hf O Hf O O O Hf Hf O O Hf O Hf O O O Hf O Hf O B O O O O B O O B Sm O B O B B Sm O O O O", "tags": "00101010110110110010100000011110010101010110100010100010111100111010101121212222121221211112112121121212221122221211212211212212212211211112121111111111111111111111", "positions_angstrom": [[5.346, 7.885, 5.597], [6.791, 5.822, 5.998], [6.917, 10.055, 10.41], [0.037, 2.566, 6.813], [6.319, 6.012, 12.34], [3.437, 4.273, 8.232], [8.902, 5.659, 12.122], [1.665, 0.792, 5.845], [3.916, 9.18, 11.372], [7.19, 1.989, 10.459], [1.586, 2.216, 6.607], [7.367, 4.886, 10.128], [2.689, 8.264, 11.899], [2.336, 8.826, 7.343], [7.74, 0.706, 9.632], [1.743, 3.44, 10.036], [7.77, 0.373, 6.446], [4.191, 5.452, 5.974], [7.488, 3.576, 12.463], [1.474, 7.513, 7.82], [5.243, 2.343, 12.244], [8.383, 5.905, 6.267], [7.542, 0.557, 8.041], [5.347, 9.317, 7.794], [9.937, 8.491, 6.057], [5.214, 8.133, 8.908], [2.143, 9.734, 5.982], [0.222, 3.776, 12.073], [7.21, 0.903, 12.956], [4.047, 8.771, 9.822], [10.272, 0.178, 11.119], [5.153, 6.782, 7.993], [8.458, 3.424, 8.132], [2.714, 2.698, 12.372], [2.932, 2.97, 9.047], [3.668, 0.241, 11.654], [5.375, 6.476, 6.396], [8.113, 8.273, 11.912], [8.534, 5.994, 7.892], [3.405, 5.944, 11.241], [9.028, 3.075, 6.634], [9.528, 0.046, 12.57], [9.932, 4.916, 9.816], [8.937, 9.77, 6.147], [0.83, 6.355, 11.616], [9.098, 7.178, 5.52], [3.725, 9.862, 5.541], [1.899, 6.135, 7.04], [9.354, 0.628, 9.872], [8.52, 4.809, 9.003], [6.766, 8.629, 11.142], [2.922, 4.879, 6.801], [5.168, 9.394, 6.165], [10.449, 7.977, 7.512], [9.529, 8.884, 12.432], [0.84, 8.941, 5.278], [6.431, 7.694, 9.882], [0.979, 1.245, 11.217], [10.553, 9.042, 11.088], [1.281, 2.8, 11.426], [6.382, 10.398, 5.732], [2.355, 1.893, 7.994], [2.192, 6.924, 10.936], [3.993, 2.229, 9.993], [6.844, 2.181, 12.053], [8.192, 1.866, 5.938], [3.959, 1.811, 11.542], [2.261, 3.598, 6.009], [1.801, 7.274, 9.39], [8.988, 4.465, 5.783], [10.24, 5.206, 11.389], [7.428, 5.056, 11.775], [4.134, 1.935, 22.712], [1.511, 0.059, 19.372], [2.845, 3.688, 23.082], [5.416, 7.158, 17.152], [1.469, 3.687, 21.612], [0.346, 8.937, 21.315], [8.126, 5.43, 21.121], [8.121, 8.932, 21.121], [5.357, 8.713, 12.063], [4.131, 8.935, 22.712], [2.102, 0.544, 16.777], [5.6, 5.436, 21.314], [5.285, 7.185, 23.133], [7.027, 3.576, 19.502], [2.873, 8.935, 21.129], [2.761, 4.996, 15.669], [0.412, 1.905, 17.766], [2.427, 2.046, 18.359], [10.038, 8.125, 13.749], [8.091, 7.184, 23.073], [8.96, 0.434, 18.553], [5.69, 2.263, 14.854], [1.468, 7.188, 21.614], [9.718, 8.448, 18.635], [2.84, 0.185, 23.084], [2.796, 9.017, 18.881], [1.825, 7.187, 19.489], [4.136, 5.435, 22.71], [1.489, 8.559, 17.319], [6.72, 3.686, 21.607], [1.874, 5.762, 17.349], [10.531, 7.188, 23.137], [5.287, 3.686, 23.134], [2.843, 7.188, 23.085], [7.003, 4.073, 15.37], [1.431, 3.619, 19.51], [9.379, 8.935, 22.705], [2.876, 5.439, 21.128], [0.349, 1.937, 21.316], [5.595, 8.937, 21.317], [3.603, 1.236, 15.14], [9.381, 1.936, 22.705], [5.554, 1.932, 18.906], [10.754, 6.794, 18.06], [5.282, 0.186, 23.136], [1.078, 8.189, 15.203], [8.089, 0.188, 23.07], [10.53, 0.186, 23.134], [8.463, 8.194, 15.474], [2.123, 6.633, 14.608], [8.092, 3.688, 23.082], [6.959, 7.3, 19.459], [6.712, 0.187, 21.604], [8.123, 1.944, 21.122], [7.879, 9.209, 18.925], [0.352, 5.438, 21.321], [10.534, 3.684, 23.136], [3.983, 0.747, 18.637], [1.466, 0.187, 21.612], [9.381, 5.434, 22.708], [9.922, 9.61, 15.942], [9.465, 5.24, 18.612], [6.715, 7.187, 21.604], [4.501, 6.182, 15.67], [3.06, 5.008, 18.955], [4.133, 3.318, 19.286], [7.439, 6.449, 15.047], [2.874, 1.933, 21.13], [7.57, 5.438, 19.025], [5.597, 1.937, 21.316], [10.663, -0.156, 17.625], [2.984, 3.585, 17.146], [7.169, 5.351, 15.789], [7.22, 8.494, 17.076], [3.802, 4.382, 13.794], [6.577, 0.21, 19.516], [1.728, 3.588, 14.457], [6.764, -0.04, 13.852], [5.462, -0.016, 14.327], [4.689, 6.009, 18.555], [4.904, 1.151, 14.79], [9.543, 2.662, 19.22], [6.969, 5.597, 17.151], [2.722, 3.531, 13.602], [2.284, 9.731, 14.799], [6.32, 2.957, 15.855], [2.656, 0.297, 15.554], [4.427, 6.471, 13.195], [6.285, 2.508, 17.137], [4.319, 8.639, 17.75], [10.084, 7.012, 16.193], [7.535, 9.427, 14.24]]}, "notes_on_the_results": {"known_limit": "Where our DFT code holds a lanthanide's 4f shell in the core, it uses pslibrary's PAW files with an added f projector. That projector was set by agreement with VASP, so a repeat in VASP isn't wholly independent. "}, "run_times": ["melt and quench of 2 cells with the learned potential PET-MAD, 64 runs (164 atoms): 2,184 to 7,458 s each on 4 vCPUs (AMD EPYC, Intel Xeon).", "r²SCAN relaxation in our DFT code, 128 runs (164 atoms): 127 to 865 s each on 16 vCPUs (AMD EPYC, Intel Xeon).", "HSE06 single point in our DFT code, 4 runs (164 atoms): 640 to 742 s each on 16 vCPUs (AMD EPYC, Intel Xeon)."]}